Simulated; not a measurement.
{"formula": "Eu2PuMoO6", "space_group": "C2/m", "property": "relaxed structure and formation energy", "method": {"name": "r²SCAN+U (U = 2.7 eV on Mo)", "program": "dft", "known_error": "On oxides and halides with a U in our tests, it missed measured formation enthalpies by 0.03 eV per atom and volumes by 1% on average."}, "notes": ["DFT took every step of the relaxation. No distortion of lower symmetry was looked for, except any that an order of spins or orbitals brings, so the crystal may be unstable against one.", "The values with spin–orbit coupling rest on a further run, with no atom moved and the spins started along c. All the others leave it out. With Pa to Cm we haven't tested the coupling's effect on the formation energy against measurement, and it can differ much between functionals and between programs.", "The hull is built from a list of measured and predicted phases of these elements, in the same method. Most of those were relaxed by a learned potential and then loosely by DFT, which in a few left the potential's cell as it was.", "The energies of the metals with a U, and of O₂, F₂ and Cl₂, each have a shift that is fitted to measured formation enthalpies.", "The density takes Pu's mass number as 244.", "A label such as O1 counts that element's sites, in the structure's order.", "Our list of phases has no other structure of this formula, so none was compared.", "r²SCAN can make the volume of a compound of divalent Eu 5% too small.", "A partly filled 5f shell has several states in r²SCAN, and a calculation can end in one that is up to 0.1 eV per atom above the lowest, with another gap and another ranking of the magnetic orders.", "The moments on plutonium are the spins alone, without the orbital moment, which opposes the spin and is usually as large or larger. The real moments on plutonium, and their order, may be quite different, or they may vanish.", "Plutonium has no stable isotope, so this crystal is radioactive.", "r²SCAN+U can choose the wrong magnetic order, or give one to a crystal that really has none.", "With a U, an order of the d orbitals can distort a crystal far more than it really does."], "caution": "Some of these results are doubtful; see the notes after them.", "values": {"formation_energy_eV_per_atom": -3.047, "energy_above_hull_meV_per_atom": 57, "band_gap_eV": 0.0, "states_at_fermi_level_per_eV_per_atom": 0.96, "unenhanced_sommerfeld_coefficient_mJ_per_K2_per_mol_of_atoms": 2.27, "density_g_per_cm3": 8.65, "volume_Å3_per_atom": 14.2, "magnetic_order": "ferromagnetic", "kind_of_order_is_decided_in_this_method": true, "net_moment_μB_per_formula_unit": 20.0, "formation_energy_with_spin_orbit_eV_per_atom": -3.064, "band_gap_with_spin_orbit_eV": 0.0, "states_at_fermi_level_with_spin_orbit_per_eV_per_atom": 1.03, "dimensions_of_bonding": 3, "is_polar": false, "nearest_neighbours_Å": {"Mo–O": 2.1, "Pu–O": 2.21, "Eu–O": 2.41}, "neighbours": {"Eu": "7 O (1 at 2.41, 4 at 2.46 and 2 at 3.05 Å) [3 more O at 3.38 to 3.47 Å]", "Pu": "6 O (4 at 2.21 and 2 at 2.22 Å) [PuO₆ octahedron, angles 85 to 95°]", "Mo": "6 O (4 at 2.10 and 2 at 2.14 Å) [MoO₆ octahedron, angles 86 to 94°]", "O1": "1 Mo at 2.14 Å, 1 Pu at 2.22 Å and 3 Eu (1 at 2.41 and 2 at 3.05 Å)", "O2": "1 Mo at 2.10 Å, 1 Pu at 2.21 Å and 2 Eu at 2.46 Å"}, "shortest_distances_of_other_pairs_Å": {"Eu–Mo": 3.44, "Eu–Pu": 3.48, "Eu–Eu": 3.93}, "lowest_mixture_of_other_formulas": [{"formula": "Eu3Mo2O7", "space_group": "Cmc2_1", "share_of_atoms": 0.533, "formation_energy_eV_per_atom": -2.791, "structure_is_by_analogy": true}, {"formula": "PuO2", "space_group": "Fm-3m", "share_of_atoms": 0.233, "formation_energy_eV_per_atom": -3.679, "structure_is_from": "the Materials Project"}, {"formula": "Eu3PuO6", "space_group": "R-3", "share_of_atoms": 0.222, "formation_energy_eV_per_atom": -3.405, "structure_is_by_analogy": true}, {"formula": "Mo", "share_of_atoms": 0.011}], "energy_above_that_mixture_meV_per_atom": 57}, "structure": {"cell": {"a": 10.032, "b": 5.852, "c": 5.877, "beta": 124.59}, "sites": [["Eu", "4i", 0.2467, 0, 0.7194], ["Pu", "2a", 0, 0, 0], ["Mo", "2d", 0, 0.5, 0.5], ["O", "4i", 0.2568, 0, 0.1388], ["O", "8j", 0.0699, 0.2553, 0.3267]], "relaxed_in": "r²SCAN+U (U = 2.7 eV on Mo)", "before_relaxation": {"source": "a calculated one from the Open Quantum Materials Database", "space_group": "I4/m", "cell": {"a": 5.726, "c": 8.458}, "sites": [["Eu", "4d", 0, 0.5, 0.25], ["Pu", "2a", 0, 0, 0], ["Mo", "2b", 0, 0, 0.5], ["O", "4e", 0, 0, 0.266], ["O", "8h", 0.1895, 0.3528, 0]]}}, "notes_on_the_results": {"notes": ["One compound that might be among its lowest competing phases, Eu₄Mo₄O₁₁ (from the Materials Project, space group Pbam, with 76 atoms in its primitive cell), went uncalculated, so the energy above the hull may be too low.", "The states at the Fermi level are averaged over about 0.1 eV. Its bands overlap so little that this average may be what gives it most of them, so they and the Sommerfeld coefficient are only rough.", "The crystal's relaxation began in space group I4/m with 10 atoms in the primitive cell, and didn't keep that symmetry.", "Through its 7 O, Eu shares edges with 4 Eu, 3 Pu and 3 Mo, and corners with 2 Eu, 1 Pu and 1 Mo. Through its 6 O, Pu shares edges with 6 Eu, and corners with 2 Eu and 6 Mo. Through its 6 O, Mo shares edges with 6 Eu, and corners with 2 Eu and 6 Pu.", "Started from a learned potential's guess instead, DFT relaxes the crystal into another form, which isn't clearly lower.", "The formation energy is relative to distorted bcc Eu (antiferromagnetic in r²SCAN), distorted δ-Pu (not its usual form, antiferromagnetic in r²SCAN, unlike the real metal), Mo's fitted energy and O₂'s fitted energy.", "The lowest calculated mixture of competing phases rests on the fitted energy of Mo, with which that metal's compounds are usually off by 0.1 eV for each of its atoms, and seldom by over 0.3. Alloys and other metal-rich compounds of Mo are left out in r²SCAN+U, and one of them might lower the mixture.", "Occupations of the d shells' natural orbitals, out of 1 for each spin, with U = 2.7 eV on Mo: Mo, majority 0.94 × 2, 0.92, 0.32 × 2 and minority 0.27 × 2, 0.11 × 3.", "The electrons with a U may settle in several states, and this is the lowest that a search found in this cell. The orbitals with a U have less symmetry than the starting structure, and the atoms were free to follow.", "It has no gap, as the valence and conduction bands overlap, by at least 0.03 eV. r²SCAN puts europium's filled 4f states too high, which often closes a gap, and then makes its magnetic order unreliable. In that functional the crystal's electrons nearly fill whole bands, so the real one may well be a semiconductor. r²SCAN puts the filled 5f levels of plutonium too high and the empty ones too low, which can close a gap, and then makes its magnetic order unreliable."]}, "run_times": {"relaxation_and_ground_state": ["The learned potential PET-OMat, first guess at the structure, which DFT may not use (10 atoms): 8 s on 4 vCPUs (Intel Xeon).", "r²SCAN+U single point, 27 runs (spin-polarised): from 34 s to 7.4 min (both of those: 10 atoms, 4×4×4 k-mesh) on 4 vCPUs (Intel Xeon), summing to 53 min.", "r²SCAN+U single point, 30 runs (spin-polarised): from 26 s (10 atoms, 192 k-points, light settings) to 16 min (20 atoms, 288 k-points) on 16 vCPUs, summing to 85 min.", "r²SCAN+U search for the lowest filling of the orbitals, 5 runs (10 atoms, spin-polarised, light settings): from 72 s (3×3×3 k-mesh) to 11 min (16 k-points) on 4 vCPUs (Intel Xeon), summing to 29 min.", "r²SCAN+U relaxation, 17 runs (spin-polarised): from 2.4 min (10 atoms, 300 k-points, 7 steps) to 36 min (40 atoms, 80 k-points, 7 steps) on 16 vCPUs, summing to 3.3 h.", "r²SCAN+U relaxation (40 atoms, 180 k-points, spin-polarised, 2 steps): 22 min on 32 vCPUs (Intel Xeon).", "r²SCAN+U relaxation, with its SCF unconverged (10 atoms, 5×5×5 k-mesh, spin-polarised, 1 step): 85 s on 16 vCPUs (AMD EPYC).", "r²SCAN+U single point with band energies, 4 runs (10 atoms, 720 k-points, spin-polarised): from 3.8 min (bands at 15 k-points) to 6.5 min (bands at 388 k-points) on 16 vCPUs (Intel Xeon), summing to 21 min.", "r²SCAN+U single point with density of states (10 atoms, 5×5×5 k-mesh, 10×10×10 k-mesh for the density of states, spin-polarised): 1.9 min on 16 vCPUs (Intel Xeon).", "r²SCAN+U+SOC single point with density of states (10 atoms, 5×5×5 k-mesh, 10×10×10 k-mesh for the density of states): 14 min on 16 vCPUs (Intel Xeon).", "Together these used 103 vCPU-hours."]}}